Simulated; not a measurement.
{"material": "amorphous Ta₈₆Nb₁₄ oxide", "nominal_atomic_percent": {"Nb": 4.0, "O": 71.43, "Ta": 24.57}, "how_its_cells_were_made": "The learned potential PET-MAD-S 1.6 cooled 6 melts of about 98 atoms (starting temperature 4000 to 4400 K) at 87 to 98 K/ps, with its pressure corrected to DFT's, to 45% of their starting temperature, and then to 300 K in a few ps. VASP, in r²SCAN+rVV10 without spin, then relaxed each glass's atoms and volume at 0 K. Springs kept the hot anions from pairing. So fast a quench leaves more disorder than a real glass has, and the composition may really crystallise or unmix.", "cell": "Number 3 of 6. One cell's values scatter about the glass's.", "atoms_in_the_cell": {"Nb": 4, "O": 70, "Ta": 24}, "structure": {"method": "A learned potential's quench, last relaxed in r²SCAN+rVV10 by our DFT code.", "cubic_cell_side_angstrom": 11.058, "positions_angstrom": {"Nb": [[1.19, 0.18, 10.06], [4.65, 9.06, 7.48], [5.55, 0.31, 5.35], [2.49, 3.03, 10.56]], "O": [[9.03, 10.98, 5.01], [8.71, 9.47, 7.17], [8.07, 6.75, 1.05], [4.26, 6.98, 1.42], [9.85, 2.65, 4.64], [1.66, 2.4, 3.55], [1.0, 3.09, 1.14], [0.07, 9.7, 6.78], [1.01, 2.26, 9.55], [1.97, 0.2, 8.24], [5.77, 8.06, 10.82], [0.01, 6.47, 10.9], [7.7, 9.76, 0.58], [9.68, 4.78, 2.1], [8.79, 8.16, 9.56], [2.05, 9.72, 10.58], [4.07, 1.36, 5.22], [2.38, 1.19, 0.41], [8.87, 2.18, 8.76], [8.9, 5.53, 4.63], [0.34, 4.76, 5.42], [4.34, 3.14, 0.2], [11.05, 0.58, 0.48], [8.66, 1.18, 0.13], [0.62, 7.86, 8.6], [10.44, 7.32, 2.78], [9.21, 4.54, 7.54], [4.54, 2.44, 2.82], [6.69, 6.62, 5.84], [4.52, 6.93, 4.22], [4.94, 4.18, 5.33], [0.57, 5.02, 8.32], [1.4, 5.68, 2.07], [10.21, 1.05, 2.65], [10.01, 7.41, 6.53], [3.14, 9.56, 6.2], [4.12, 7.17, 7.0], [10.22, 4.0, 10.45], [10.6, 10.38, 9.36], [5.85, 5.52, 10.51], [5.99, 2.32, 8.7], [6.09, 0.98, 0.74], [7.07, 10.79, 9.36], [4.42, 9.91, 0.97], [7.01, 1.46, 5.18], [11.02, 9.36, 4.31], [1.56, 10.61, 2.57], [5.28, 10.86, 7.18], [6.17, 8.52, 2.46], [2.41, 3.33, 5.85], [6.86, 3.19, 10.83], [7.48, 2.55, 2.74], [6.91, 6.26, 3.14], [8.31, 8.21, 4.27], [6.35, 8.41, 8.14], [1.13, 0.84, 5.37], [5.84, 4.65, 1.78], [0.06, 2.47, 7.14], [2.17, 8.11, 1.44], [5.68, 4.94, 7.97], [1.85, 4.79, 10.71], [3.2, 4.78, 3.48], [1.9, 7.69, 3.88], [7.99, 11.03, 2.66], [3.48, 3.6, 9.02], [5.8, 9.29, 5.33], [5.48, 10.98, 3.41], [4.06, 9.24, 9.19], [2.96, 7.01, 9.95], [10.45, 9.37, 1.38]], "Ta": [[7.1, 8.95, 9.78], [2.94, 6.56, 2.84], [3.57, 8.48, 0.01], [5.19, 5.76, 6.4], [6.08, 10.38, 1.77], [0.13, 4.82, 0.96], [9.47, 9.24, 5.38], [9.92, 5.58, 6.15], [6.22, 7.78, 4.24], [8.87, 6.34, 2.82], [8.56, 1.5, 3.96], [3.63, 3.19, 4.38], [7.42, 1.58, 9.79], [0.66, 2.78, 5.41], [10.37, 3.41, 8.68], [1.23, 6.33, 9.51], [10.09, 8.89, 8.35], [6.19, 6.41, 1.09], [5.32, 3.88, 9.58], [1.06, 1.29, 2.06], [5.94, 2.79, 1.62], [9.28, 10.87, 1.23], [1.66, 10.61, 6.54], [0.73, 8.8, 2.65]]}}, "density": {"method": "The volume that VASP's r²SCAN+rVV10 gave after the learned potential's quench.", "known_error": "It was 4% from the measured density (root mean square) in 45 oxide glasses and dense films.", "g_per_cm3": 7.16}, "thermal_conductivity": {"method": "Calculated by the harmonic theory of Allen and Feldman, in r²SCAN+rVV10 without spin, by our plane-wave PAW DFT code. That relaxed the cell's atoms again at its volume, to 0.003 eV/Å, and found its force constants by perturbation theory, at 500 eV and Γ. They were interpolated to 4×4×4 wavevectors, with the long-ranged forces of the Born charges. A mode's diffusivity sums its couplings to the others by the heat flux, and we gave that sum's delta function a Gaussian's standard deviation of 1.2 meV, which is four spacings of the lower half of the modes. The modes have Bose–Einstein statistics, and the structure is frozen at every temperature. Anharmonicity, the long free paths of sound waves, any electrons' heat and a film's interfaces are left out.", "known_error": "It usually reads low, and it failed its check on films. For about 55 bulk oxide glasses at room temperature, it gave a median 0.8 of the measured value, and 0.65 to 1.1 for eight in ten. About a quarter of those were measured as diffusivities, which we multiplied by our own heat capacities. For 19 oxide and nitride films the median was 0.8 too, but that range was 0.5 to 1.6, and it predicted the changes between one laboratory's films no better than assuming none. In–Zn and In–Ga–Zn oxides read 0.45 to 0.75, and no oxide of Hf or Zr could be checked. Other temperatures are nearly unchecked, and the cold values can be much lower still, as Si₃N₄'s was at 100 K.", "cautions": ["Some of these results are doubtful; see the notes after them."], "at_300_k_w_per_m_k": 0.685, "along_x_y_and_z_at_300_k_w_per_m_k": [0.674, 0.727, 0.653], "by_temperature_w_per_m_k": {"100 K": 0.358, "150 K": 0.481, "200 K": 0.57, "250 K": 0.636, "300 K": 0.685, "400 K": 0.749, "500 K": 0.787, "600 K": 0.811}, "notes_on_the_results": {"cautions": ["In this cell, some interpolated modes away from Γ are imaginary, and are left out."]}}, "dielectric_response": {"method": "Perturbation theory in r²SCAN+rVV10 by our DFT code, on a shifted 2×2×2 mesh, with the ions' part from the harmonic modes at Γ. One soft mode can dominate that part in a cell.", "known_error": "These weren't themselves checked against measurements. In 356 oxide cells both constants were a median 2% above those of a method in VASP, whose static constant erred by about 25% against measured oxides. That one was 1.6 to 1.8 times too high for five of nine films with much La or Zr, and only 0.4 to 0.6 of the four highest measured constants, those of Nb₂O₅, SrTa₂O₆, LaLuO₃ and a bismuth borate.", "electronic_dielectric_constant": 4.47, "static_dielectric_constant": 24.7, "mean_born_charges_e": {"Nb": 6.15, "O": -2.58, "Ta": 6.49}}, "run_times": ["r²SCAN+rVV10 relaxation, perturbation theory with a field and Allen–Feldman sums in our DFT code (98 atoms): 508 s on 16 vCPUs (AMD EPYC)."]}